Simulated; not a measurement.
{"material": "amorphous As₃₉Ge₃₀Se₃₁", "nominal_atomic_percent": {"As": 39.0, "Ge": 30.0, "Se": 31.0}, "how_its_cells_were_made": "A learned potential (a NEP) cooled 6 melts of about 100 atoms (starting temperature 1200 K) at 0.7 K/ps, under 0.3 GPa, and another, PET-MAD, annealed them. VASP, in r²SCAN+rVV10 without spin, then relaxed each glass's atoms and volume at 0 K. The melts were cooled under a load, which was chosen to bring six trial glasses near their measured densities. So fast a quench leaves more disorder than a real glass has, and the composition may really crystallise or unmix.", "cell": "Number 2 of 6. One cell's values scatter about the glass's.", "atoms_in_the_cell": {"As": 40, "Ge": 31, "Se": 32}, "structure": {"method": "A learned potential's quench, last relaxed in r²SCAN+rVV10 by our DFT code.", "cubic_cell_side_angstrom": 14.151, "positions_angstrom": {"As": [[8.99, 5.84, 2.67], [8.32, 3.49, 2.8], [1.29, 5.43, 8.65], [2.81, 0.39, 0.22], [8.58, 4.8, 11.3], [11.65, 5.66, 10.57], [9.1, 8.9, 11.27], [14.05, 10.24, 13.77], [8.83, 3.18, 5.23], [2.85, 2.74, 11.24], [4.32, 2.74, 2.41], [9.98, 4.32, 9.26], [1.45, 10.61, 7.78], [9.23, 11.43, 11.48], [12.4, 5.73, 13.94], [3.91, 2.4, 13.43], [13.34, 0.11, 13.69], [7.63, 1.79, 13.99], [1.58, 0.65, 10.83], [4.28, 6.13, 13.61], [2.22, 11.1, 4.54], [5.74, 0.78, 12.74], [8.98, 12.3, 7.82], [0.96, 4.24, 12.06], [5.07, 13.59, 0.57], [6.3, 4.93, 10.44], [12.83, 3.41, 6.17], [12.55, 10.57, 1.46], [1.56, 4.95, 1.26], [5.79, 6.97, 11.78], [4.14, 9.82, 5.32], [5.94, 0.84, 2.42], [2.72, 13.17, 12.31], [2.61, 8.7, 6.92], [13.63, 3.0, 3.89], [7.61, 12.45, 9.88], [3.66, 7.39, 10.62], [2.79, 1.79, 4.19], [3.32, 11.53, 8.95], [13.9, 3.7, 0.04]], "Ge": [[4.45, 8.15, 8.42], [6.98, 6.42, 8.59], [7.83, 0.06, 6.78], [13.7, 4.38, 10.07], [7.36, 10.89, 6.61], [12.3, 7.5, 9.14], [4.37, 14.08, 4.05], [11.33, 5.29, 2.0], [12.52, 13.01, 1.48], [0.37, 2.18, 7.45], [3.67, 8.54, 13.93], [5.89, 6.85, 1.21], [9.92, 10.71, 4.36], [14.08, 5.52, 6.63], [5.39, 13.76, 6.3], [6.04, 4.05, 3.57], [2.61, 13.9, 8.7], [4.91, 11.45, 6.98], [0.28, 5.21, 3.29], [9.16, 13.92, 13.95], [0.42, 12.4, 12.69], [10.27, 10.57, 0.34], [12.68, 9.89, 11.42], [1.52, 9.01, 0.99], [0.39, 6.9, 0.29], [8.75, 2.45, 11.94], [8.74, 0.54, 10.24], [1.41, 6.76, 12.16], [7.2, 9.4, 3.6], [11.21, 0.28, 12.53], [1.0, 1.36, 2.4]], "Se": [[3.76, 12.07, 2.92], [14.01, 13.52, 3.27], [6.47, 3.39, 5.82], [8.59, 8.95, 5.76], [5.67, 9.23, 0.94], [11.59, 2.96, 2.68], [7.68, 12.13, 13.23], [9.15, 5.99, 7.74], [12.56, 7.38, 6.78], [0.9, 14.09, 6.95], [3.47, 9.53, 11.73], [0.18, 8.19, 10.3], [5.47, 6.4, 3.51], [2.36, 3.44, 7.89], [6.8, 8.81, 8.91], [7.99, 1.82, 8.39], [13.81, 11.93, 10.51], [10.84, 9.4, 9.38], [1.39, 9.1, 3.34], [8.0, 6.01, 0.49], [7.59, 11.86, 4.25], [11.04, 13.94, 10.2], [10.19, 13.65, 1.95], [10.49, 8.43, 13.14], [12.58, 6.69, 3.44], [13.1, 2.22, 9.39], [1.68, 5.86, 5.05], [9.12, 0.79, 4.93], [5.08, 6.18, 7.19], [11.02, 2.66, 12.65], [9.52, 9.22, 2.39], [4.51, 1.01, 8.02]]}}, "density": {"method": "The volume that VASP's r²SCAN+rVV10 gave after the learned potential's quench.", "known_error": "It was about 4% under the measured density in 32 chalcogenide glasses and films.", "g_per_cm3": 4.56}, "thermal_conductivity": {"method": "Calculated by the harmonic theory of Allen and Feldman, in r²SCAN+rVV10 without spin, by our plane-wave PAW DFT code. That relaxed the cell's atoms again at its volume, to 0.003 eV/Å, and found its force constants by perturbation theory, at 300 eV and Γ. They were interpolated to 4×4×4 wavevectors. The long-ranged forces of the Born charges are left out in this cell, and the levels there are smeared by 0.05 eV. A mode's diffusivity sums its couplings to the others by the heat flux, and we gave that sum's delta function a Gaussian's standard deviation of 0.45 meV, which is four spacings of the lower half of the modes. The modes have Bose–Einstein statistics, and the structure is frozen at every temperature. Anharmonicity, the long free paths of sound waves, any electrons' heat and a film's interfaces are left out.", "known_error": "It usually reads low, and it failed its check on changes. For about 35 chalcogenide glasses and films at room temperature, it gave a median of about 0.75 of the measured value, and 0.6 to 1.15 for eight in ten. Most bulk selenides read about 0.7, as did Ge₂Sb₂Te₅, the best-measured film, while one laboratory's films and two Te-rich glasses mostly read high. It followed the changes among bulk Ge–Ga–Se glasses, but among like tellurides it did worse than assuming none. Other temperatures are unchecked, and many such glasses soften or crystallise below 600 K.", "at_300_k_w_per_m_k": 0.182, "along_x_y_and_z_at_300_k_w_per_m_k": [0.176, 0.169, 0.202], "by_temperature_w_per_m_k": {"100 K": 0.162, "150 K": 0.173, "200 K": 0.178, "250 K": 0.181, "300 K": 0.182, "400 K": 0.184, "500 K": 0.185, "600 K": 0.185}, "notes_on_the_results": {"cautions": ["Its response to a field was very uneven, or off by over 10% by the program's estimate, so it was run again without the field."]}}, "run_times": ["r²SCAN+rVV10 relaxation, perturbation theory with a field and Allen–Feldman sums in our DFT code (103 atoms): 1,054 s on 16 vCPUs (AMD EPYC).", "r²SCAN+rVV10 relaxation, perturbation theory and Allen–Feldman sums in our DFT code (103 atoms): 863 s on 16 vCPUs (AMD EPYC)."]}